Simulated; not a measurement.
{"formula": "CaMgMnO4F", "space_group": "C2/c", "property": "effective masses", "method": {"name": "r²SCAN+U without spin–orbit coupling or phonons, as the bare bands' conductivity masses, averaged over each edge's carriers at 300 K", "program": "The DFT code and BoltzTraP2 26.3.1"}, "notes": ["A carrier's mass is the harmonic mean over directions.", "The distance to the next band is the least at one k-point, among the states within 0.1 eV of the edge.", "The moments are held in their order, which a real crystal may have lost at 300 K. Another order, even of nearly the same energy, can halve or double a heavy mass.", "These masses can depend strongly on the U, and with the same U two codes differed by a quarter in one of our tests. Real carriers in such a crystal may hop as small polarons, which are left out.", "Coordinates of k are in the reciprocal axes of the conventional cell.", "The remaining notes are on the crystal's structure and ground state.", "In our tests on oxides, the gap in r²SCAN with a U missed measured ones by 0.5 eV on average, and was about as often too wide as too narrow.", "r²SCAN+U can choose the wrong magnetic order, or give one to a crystal that really has none."], "caution": "Some of these results are doubtful; see the notes after them.", "structure": {"cell": {"a": 6.714, "b": 8.922, "c": 7.041, "beta": 113.38}, "sites": [["Ca", "4e", 0, 0.3329, 0.25], ["Mg", "4a", 0, 0, 0], ["Mn", "4e", 0, 0.6792, 0.25], ["O", "8f", 0.1142, 0.2156, 0.6189], ["O", "8f", 0.1774, 0.439, 0.9209], ["F", "4e", 0, 0.0807, 0.25]], "relaxed_in": "r²SCAN+U (U = 1.7 eV on Mn)", "starting_structure": "a calculated one from the Open Quantum Materials Database"}, "values": {"electron_mass_mₑ": 3.1, "electron_masses_by_direction_mₑ": {"along b": 1.8, "at 10° from a": 3.5, "at 10° from the normal to the ab plane": 8.8}, "electron_density_of_states_mass_mₑ": 3.2, "effective_density_of_conduction_states_at_300_K_per_cm3": 1.5e+20, "conduction_bottom_at": "zone-boundary point k = (0, 1, 0)", "distance_to_the_next_conduction_band_of_its_spin_eV": 0.25, "hole_mass_mₑ": 5.3, "hole_masses_by_direction_mₑ": {"along b": 3.8, "at 12° from c": 4.6, "at 12° from the normal to the bc plane": 11}, "hole_density_of_states_mass_mₑ": 5.2, "effective_density_of_valence_states_at_300_K_per_cm3": 3e+20, "valence_top_at": "zone-boundary point k = (0, 1, 0.5)", "distance_to_the_next_valence_band_of_its_spin_eV": 0.13}, "ground_state": {"method": "r²SCAN+U", "program": "dft", "energy_above_hull_meV_per_atom": 91, "magnetic_order": "antiferromagnetic"}, "notes_on_the_results": {"notes": ["The gap of these bands, 2.07 eV, is well under HSE06's, 3.50, but HSE06 can overstate the gaps of such compounds, so either may be the nearer."], "on_the_method": {"known_error": "We have no test on magnets or on bands as narrow as its electrons' and holes', whose masses depend strongly on the functional and the U, and whose real carriers often hop as small polarons."}}, "run_times": {"this_property": ["r²SCAN+U single point with band energies, 5 runs (16 atoms, 245 k-points, spin-polarised): from 32 s (bands at 66 k-points) to 50 s (bands at 320 k-points) on 16 vCPUs (AMD EPYC), summing to 3.5 min.", "BoltzTraP2, band interpolation and Boltzmann transport (16 atoms, 8 bands, 406 irreducible k-points): 11 s on 4 vCPUs (Intel Xeon).", "Together these used 56 vCPU-minutes."]}}